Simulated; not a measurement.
{"formula": "Na2PtSe2", "space_group": "Cmc2_1", "property": "surface energy and band edges", "of": {"face": "(0 2 1)", "terminations": ["Na, with NaSe at 1.20 Å beneath it as cut", "Na, with Se at 0.63 Å beneath it as cut"]}, "method": {"name": "r²SCAN on a slab", "program": "dft"}, "notes": ["The slab's two sides differ, so its energy and stress are their means, and any pair of numbers is in the order of the terminations.", "The slab is bare and stoichiometric. A learned potential (PET-OMat) chose its cut.", "The values leave out spin–orbit coupling.", "The remaining notes are on the crystal's structure and ground state.", "The gap in r²SCAN is typically 20 to 30% too narrow, by our tests."], "caution": "Some of these results are doubtful; see the notes after them.", "values": {"mean_surface_energy_J_per_m2": null, "ionisation_energy_eV": null, "electron_affinity_eV": null}, "structure": {"cell": {"a": 3.709, "b": 10.748, "c": 11.309}, "sites": [["Na", "4a", 0, 0.0618, 0], ["Na", "4a", 0, 0.3253, 0.2287], ["Pt", "4a", 0, 0.3632, 0.882], ["Se", "4a", 0, 0.0511, 0.2611], ["Se", "4a", 0, 0.2225, 0.503]], "relaxed_in": "r²SCAN", "starting_structure": "a calculated one from the Materials Project", "slab": {"atoms": 50, "thickness_A": 24.3, "surface_cell": {"a": 3.71, "b": 12.66, "gamma": 81.6}}}, "ground_state": {"method": "r²SCAN", "program": "dft", "energy_above_hull_meV_per_atom": 0, "magnetic_order": "none"}, "notes_on_the_results": {"notes": ["As cut, the slab has an electric field inside, from a polar cut or from charge that passes between its sides, and it wasn't relaxed. Another termination of this face needn't have one. Such a field tilts a slab's levels, and makes its energy depend on its thickness. So its figures are unreliable, and none is given as a value.", "The cut breaks 17.2 Na–Se (2.96 to 3.29 Å) bonds per nm², besides 4.3 Na–Pt (3.13 Å) contacts, for the two new faces together.", "The remaining notes are on the crystal's structure and ground state.", "An estimate puts this formula's other structure higher. It rests on a stored DFT result in the DFT code's r²SCAN+rVV10, shifted by a fit to the scale of the DFT code's r²SCAN. Only the shift depends on a structure that a learned potential relaxed."], "on_the_method": {"known_error": "None applies, since it gives no value."}}, "run_times": {"this_property": ["The learned potential PET-OMat, first guess at the structure, which DFT may not use (10 atoms): 6 s on 4 vCPUs (AMD EPYC).", "The learned potential PET-OMat, screening and relaxations of candidate slabs, 3 runs (at most 128 atoms): from 53 s (1 face) to 3.8 min (13 faces) on 16 vCPUs, summing to 6.4 min.", "r²SCAN single point, 7 runs: from 30 s (10 atoms, 60 k-points) to 1.9 min (30 atoms, 10 k-points, cell with vacuum) on 4 vCPUs (Intel Xeon), summing to 7.9 min.", "r²SCAN single point, 10 runs: from 31 s (50 atoms, 12 k-points, cell with vacuum) to 9.5 min (100 atoms, 40 k-points, cell with vacuum) on 16 vCPUs, summing to 21 min.", "r²SCAN relaxation in a fixed cell, 4 runs (cell with vacuum): from 31 s (30 atoms, 10 k-points, 5 steps) to 2.1 min (40 atoms, 12 k-points, 5 steps) on 16 vCPUs (Intel Xeon), summing to 4.3 min.", "r²SCAN single point with band energies, 2 runs (40 atoms, 24 k-points, bands at 21 k-points, cell with vacuum): 85 s to 2.2 min each on 16 vCPUs (Intel Xeon).", "r²SCAN single point with band energies, 2 runs (10 atoms, bands at 1 k-point): 20 s (48 k-points) and 31 s (96 k-points) on 4 vCPUs (Intel Xeon).", "HSE06 single point with band energies (10 atoms, 96 k-points, bands at 4 k-points): 83 s on 16 vCPUs (Intel Xeon).", "HSE06 single point, 2 runs (30 atoms, 10 k-points, cell with vacuum): 1.9 to 3.6 min each on 16 vCPUs (Intel Xeon).", "Together these used 12 vCPU-hours.", "These runs were for 5 cuts of its faces together."]}}